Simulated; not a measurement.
{"formula": "Y2WO4(TeO3)2", "space_group": "C2/c", "property": "relaxed structure and formation energy", "method": {"name": "r²SCAN", "program": "our DFT code", "known_error": "On oxides and halides in our tests, it missed measured formation enthalpies by 0.07 eV per atom and volumes by 1% on average. Its competing phases and elements may have used any of our builds. Put on one zero, their energies agreed within 0.13 meV per atom in nine of ten, but about one magnetic run in fifty ended in another state."}, "notes": ["A learned potential took the relaxation's first steps, and DFT finished it. No distortion of lower symmetry was looked for, except any that an order of spins or orbitals brings, so the crystal may be unstable against one.", "The values with spin–orbit coupling rest on a further run, with no atom moved. All the others leave it out. In our tests on six compounds, our DFT code and VASP differed by 0.01 eV per atom on average in the coupling's effect on the formation energy.", "The hull is built from a list of measured and predicted phases of these elements, in the same method. Most of those were relaxed by a learned potential and then loosely by DFT, which in a few left the potential's cell as it was.", "In our tests the cohesive energies of 22 transition metals missed by 0.4 eV per atom on average, and a compound carries its elements' errors in proportion.", "A label such as O1 counts that element's sites, in the structure's order.", "Our list of phases has no other structure of this formula, so none was compared.", "In a wide-gap oxide of Ti, V, Nb, Ta, Mo or W, the gap in r²SCAN is typically 0 to 15% below the measured edge of absorption, by our tests."], "structure": {"cell": {"a": 12.526, "b": 5.43, "c": 11.728, "beta": 90.89}, "sites": [["Y", "8f", 0.0948, 0.2386, 0.4462], ["W", "4e", 0, 0.7068, 0.25], ["Te", "8f", 0.1947, 0.2502, 0.1438], ["O", "8f", 0.0127, 0.4084, 0.6031], ["O", "8f", 0.0793, 0.1098, 0.0608], ["O", "8f", 0.1056, 0.0788, 0.7834], ["O", "8f", 0.1248, 0.4099, 0.2664], ["O", "8f", 0.2226, 0.4682, 0.5497]], "relaxed_in": "r²SCAN", "before_relaxation": {"source": "a guess, made by putting other elements into another crystal's structure, and relaxing or resizing it with learned potentials", "space_group": "C2/c", "cell": {"a": 12.509, "b": 5.427, "c": 11.732, "beta": 90.96}, "sites": [["Y", "8f", 0.0948, 0.2383, 0.4462], ["W", "4e", 0, 0.7092, 0.25], ["Te", "8f", 0.1958, 0.2491, 0.1447], ["O", "8f", 0.0123, 0.4081, 0.6035], ["O", "8f", 0.0786, 0.1086, 0.0619], ["O", "8f", 0.1057, 0.0773, 0.7843], ["O", "8f", 0.1257, 0.4115, 0.2673], ["O", "8f", 0.223, 0.4679, 0.5494]]}}, "values": {"formation_energy_eV_per_atom": -2.441, "energy_above_hull_meV_per_atom": 0, "cohesive_energy_eV_per_atom": 5.72, "band_gap_eV": 3.63, "gap_is_direct": true, "least_direct_gap_eV": 3.63, "density_g_per_cm3": 6.47, "volume_Å3_per_atom": 13.29, "magnetic_order": "none", "formation_energy_with_spin_orbit_eV_per_atom": -2.43, "band_gap_with_spin_orbit_eV": 3.6, "least_direct_gap_with_spin_orbit_eV": 3.61, "dimensions_of_bonding": 3, "is_polar": false, "nearest_neighbours_Å": {"W–O": 1.8, "Te–O": 1.89, "Y–O": 2.29}, "neighbours": {"Y": "8 O at 2.29 to 2.58 Å", "W": "6 O (2 at 1.80, 2 at 1.84 and 2 at 2.25 Å) [WO₆ octahedron, uneven bonds, angles 75 to 110°]", "Te": "3 O (1 at 1.89, 1 at 1.90 and 1 at 1.92 Å) [TeO₃ trigonal pyramid]", "O1": "1 W at 1.84 Å and 2 Y at 2.31 and 2.41 Å", "O2 and O5": "1 Te at 1.89 to 1.92 Å and 2 Y at 2.29 to 2.55 Å", "O3": "1 W at 1.80 Å and 1 Y at 2.58 Å", "O4": "1 Te at 1.90 Å, 1 W at 2.25 Å and 1 Y at 2.34 Å"}, "shortest_distances_of_other_pairs_Å": {"Y–W": 3.62, "Y–Y": 3.75}, "lowest_mixture_of_other_formulas": [{"formula": "Y2Te4O11", "space_group": "C2/c", "share_of_atoms": 0.567, "formation_energy_eV_per_atom": -1.995, "structure_is_from": "the Materials Project"}, {"formula": "Y2W3O12", "space_group": "C2/c", "share_of_atoms": 0.283, "formation_energy_eV_per_atom": -2.866, "structure_is_by_analogy": true}, {"formula": "Y2WO6", "space_group": "P2/c", "share_of_atoms": 0.15, "formation_energy_eV_per_atom": -3.321, "structure_is_from": "the Materials Project"}], "energy_above_that_mixture_meV_per_atom": 0}, "notes_on_the_results": {"notes": ["Through its 8 O, Y shares edges with 3 Y and 1 W, and corners with 2 W and 5 Te. Through its 6 O, W shares edges with 2 Y, and corners with 4 Y and 2 Te. Through its 3 O, Te shares corners with 5 Y and 1 W.", "The formation energy is relative to hcp Y (ferromagnetic in r²SCAN, unlike the real metal; the moments lower that metal by about 40 meV per Y atom), bcc W, trigonal Te and O₂ molecules.", "The relaxed crystal is itself among the listed phases, one built by analogy with a form of Bi₂WTe₂O₁₀.", "No moments survive from a start with parallel spins.", "The band gap is direct, at the zone-boundary point k = (1, 0, 0). The conduction bands are as low at a point near k = (0, 0.11, 0.08), to within 0.01 eV. Here k is in the reciprocal axes of the conventional cell."]}, "run_times": {"relaxation_and_ground_state": ["The learned potential PET-MAD, first guess at the structure, which DFT may not use (30 atoms): 11 s on 4 vCPUs (Intel Xeon).", "Our DFT code, r²SCAN single point, 2 runs (30 atoms): 12 s (24 k-points, spin-polarised) and 13 s (108 k-points) on 16 vCPUs (AMD EPYC).", "Our DFT code, r²SCAN single point (30 atoms, 16 k-points): 16 s on 4 vCPUs (AMD EPYC).", "Our DFT code, r²SCAN relaxation (30 atoms, 24 k-points, 6 steps): 12 s on 16 vCPUs (AMD EPYC).", "Our DFT code, r²SCAN single point with band energies, 3 runs (30 atoms, 24 k-points): from 7 s (bands at 19 k-points) to 14 s (bands at 30 k-points) on 16 vCPUs (AMD EPYC), summing to 35 s.", "Our DFT code, r²SCAN+SOC single point with band energies (30 atoms, 16 k-points, bands at 13 k-points): 21 s on 16 vCPUs (AMD EPYC).", "Together these used 27 vCPU-minutes."]}}